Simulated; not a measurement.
{"formula": "ZnIn2Ga2", "space_group": "R-3m", "property": "electric field gradients and quadrupole couplings", "method": {"name": "r²SCAN", "program": "dft", "known_error": "In our tests on 74 crystals, 83 quadrupole couplings of various elements lay typically 10% from the measured ones, and within 25% four times in five, though small ones can be far off."}, "notes": ["The gradients are for atoms at rest. Vzz is the tensor's principal value of largest size. A coupling is the size of eQVzz/h, for the isotope's tabulated quadrupole moment Q (Stone, IAEA, INDC(NDS)-0833, 2021).", "Spin–orbit coupling is left out, which can move the gradients at and beside In. In our tests it moved some heavy elements' by next to nothing, and Bi's in Bi₂Se₃ by over half."], "caution": "Some of these results are doubtful; see the notes after them.", "structure": {"cell": {"a": 3.222, "c": 35.206}, "sites": [["Zn", "3a", 0, 0, 0], ["In", "6c", 0, 0, 0.1258], ["Ga", "6c", 0, 0, 0.389]], "relaxed_in": "r²SCAN", "starting_structure": "a calculated one from the Alexandria database"}, "values": {"sites": {"Zn": {"Vzz_1e21_V_per_m2": -3.21, "asymmetry": 0.0, "isotope": "67Zn", "quadrupole_coupling_size_MHz": 9.46, "highest_NQR_line_MHz": 2.84}, "In": {"Vzz_1e21_V_per_m2": null}, "Ga": {"Vzz_1e21_V_per_m2": -4.32, "asymmetry": 0.0, "Vzz_axis": "along c", "isotope": "69Ga", "quadrupole_coupling_size_MHz": 17.9, "highest_NQR_line_MHz": 8.94}}}, "ground_state": {"method": "r²SCAN", "program": "dft", "energy_above_hull_meV_per_atom": 135, "magnetic_order": "none"}, "notes_on_the_results": {"notes": ["In 10²¹ V/m², Vzz comes out as −0.06 (asymmetry 0.00) at In. That isn't given as a value, since it changes much with the k-points.", "By Löwdin's projections, Ga's p orbital along the axis of Vzz holds 0.83 electrons, and the two across it 0.63 each on average. These counts move charge from anions to cations, so they compare only between sites with like neighbours, and to about 0.03 electron. In our tests an imbalance of under 0.2 electron followed the gradient poorly.", "At Zn, a coarser mesh of k-points may change the gradient by up to a quarter, or by 0.04 × 10²¹ V/m² where it is small."]}, "run_times": {"this_property": ["r²SCAN single point with electric field gradients (5 atoms, 4,563 k-points): 11 s on 16 vCPUs (Intel Xeon).", "r²SCAN single point with electric field gradients (5 atoms, 2,000 k-points): 21 s on 4 vCPUs (Intel Xeon).", "r²SCAN single point (5 atoms, 1,024 k-points): 22 s on 4 vCPUs (Intel Xeon).", "Together these used 5.8 vCPU-minutes."]}}